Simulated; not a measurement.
{"material": "AlN with In on 4.17% of the cation sites and La on 4.17% of the cation sites, stress-free", "wanted": "its permittivity, stiffness and piezoelectric constants", "series": ["AlN with 2 X on cation sites and 2 La on cation sites, in a cell of 48 formula units, stress-free: the element X changes", "AlN with 2 In on cation sites and 2 X on cation sites, in a cell of 48 formula units, stress-free: the element X changes", "AlN with n In on cation sites and n La on cation sites, in a cell of 48 formula units, stress-free: the number n changes"], "method": "Plane-wave PAW DFT in our DFT code, at 0 K, in a neutral periodic cell of 48 formula units, Al44In2La2N48, with a smooth cutoff centred at 570 eV (510 in HSE06). Structures were searched with the learned potential PET-MAD, and relaxed on the forces of r²SCAN+rVV10. The cations are in one fixed quasi-random arrangement. The cell's a and c are relaxed, and it keeps its hexagonal shape. Values in r²SCAN, PBEsol, LDA and HSE06 are each relaxed again in that functional, on its own lattice. Gaps are between the last filled and the first empty level on four k-points that include Γ, after a search for lower electronic states. Optical permittivities and Born charges are by perturbation theory, on k-points that our DFT code refines. The ions' harmonic response, the stiffness and the Berry phases are by finite differences on the k-point (¼, ¼, ¼), and in HSE06 on those four points.", "definitions": "Permittivities are relative and at fixed strain, stiffnesses are at fixed field, and piezoelectric constants are the proper ones. All are those of one domain, with no part from moving walls, hopping defects or a change of phase. Axis 3 is c, from a cation to the anion that it bonds along c, and the tensors are averaged about it. d33f = e33/C33 and e31f = e31 − e33·C13/C33 are a clamped film's, kt² = e33²/(e33² + ε₀·ε33·C33), and the sound speed is the longitudinal one at open circuit. The effective polar frequency is that at which one vibration with all the Born charges' strength would give the ions' part of the permittivity. The shifts are means along axis 3, for a field or a strain along it, and linearity is tested only there. Coordinations are Hoppe's effective ones.", "known_errors": ["Mean errors of r²SCAN+rVV10 against measurements at room temperature, with marks that were set beforehand: undoped wurtzites' stiffness, 5% on 15 values (mark 10%); undoped wurtzites' piezoelectric constants, 17% on 6 values (mark 20%); undoped wurtzites' static permittivity, 8% on 5 values (mark 15%); AlScN's stiffness, 5% on 14 values (mark 10%) and 8% on 6 changes with doping (mark 50%); AlScN's piezoelectric constants e, 10% on 11 values (mark 20%) and 22% on 2 changes with doping (mark 50%); AlScN's piezoelectric constants d, 13% on 7 values (mark 30%); d33 in wurtzite alloys other than AlScN, 57% on 4 values (mark 30%), which misses; their gain in d33, 37% on 6 changes with doping (mark 50%); AlN alloys' coupling, 36% on 7 values (mark 30%) and 65% on 2 changes with doping (mark 50%), which misses; AlN alloys' sound speed, 6% on 5 values (mark 7%) and 20% on 3 changes with doping (mark 50%); AlN alloys' static permittivity, 19% on 8 values (mark 20%); wurtzites' optical permittivity, 12% on 11 values (mark 10%) and 37% on 5 changes with doping (mark 50%), which misses.", "For AlN and its alloys alone, the sizes were off by these amounts: static permittivity −35 to +15% (9 values); constants e −13 to +24% (14 values); constants d −22 to +28% (9 values); coupling −4 to +94% (7 values); stiffness −16 to +14% (19 values); optical permittivity −6 to −3% (3 values).", "Most alloys' measured values are films' or resonators', and laboratories differ by up to about half, so that error may not all be the method's. Strained films, GaN's piezoelectric constants and hosts other than AlN, GaN and ZnO weren't checked against measurements.", "Against denser k-meshes, in three alloys, the semilocal permittivities, stiffnesses and e33 moved by 0.2% at most, and the shears' e by under 2%.", "In 8 polar cells VASP, along our DFT code's patterns of shifts, differed on average by 12.6% in the ions' part of ε33, 1.2% in e33 and 0.3% in C33.", "In 12 nitride alloys, the standard deviation between two or three quasi-random arrangements was 0 to 8% in e33, 1 to 12% in d33f and 0 to 5% in ε33."], "phases": {"wurtzite": {"static_permittivity_33": {"r²SCAN+rVV10": 10.27, "r²SCAN": 10.3, "PBEsol": 10.99, "LDA": 10.71, "HSE06": 10.18}, "static_permittivity_11": {"r²SCAN+rVV10": 8.74, "r²SCAN": 8.76, "PBEsol": 9.29, "LDA": 9.09, "HSE06": 8.63}, "optical_permittivity_33": {"r²SCAN+rVV10": 4.69, "r²SCAN": 4.67, "PBEsol": 5.12, "LDA": 5.02, "HSE06": 4.57}, "optical_permittivity_11": {"r²SCAN+rVV10": 4.54, "r²SCAN": 4.52, "PBEsol": 4.94, "LDA": 4.85, "HSE06": 4.42}, "e33_C_per_m2": {"r²SCAN+rVV10": 1.47, "r²SCAN": 1.42, "PBEsol": 1.55, "LDA": 1.62, "HSE06": 1.48}, "e31_C_per_m2": {"r²SCAN+rVV10": -0.58, "r²SCAN": -0.56, "PBEsol": -0.62, "LDA": -0.65, "HSE06": -0.59}, "e15_C_per_m2": {"r²SCAN+rVV10": -0.41, "r²SCAN": -0.39, "PBEsol": -0.43, "LDA": -0.46, "HSE06": -0.4}, "d33_pm_per_V": {"r²SCAN+rVV10": 5.6, "r²SCAN": 5.4, "PBEsol": 6.6, "LDA": 6.6, "HSE06": 5.7}, "d31_pm_per_V": {"r²SCAN+rVV10": -2.4, "r²SCAN": -2.3, "PBEsol": -2.9, "LDA": -2.9, "HSE06": -2.5}, "d15_pm_per_V": {"r²SCAN+rVV10": -4.0, "r²SCAN": -3.7, "PBEsol": -4.6, "LDA": -4.7, "HSE06": -3.8}, "d33f_pm_per_V": {"r²SCAN+rVV10": 4.15, "r²SCAN": 4.02, "PBEsol": 4.74, "LDA": 4.7, "HSE06": 4.21}, "e31f_C_per_m2": {"r²SCAN+rVV10": -1.03, "r²SCAN": -0.99, "PBEsol": -1.13, "LDA": -1.18, "HSE06": -1.05}, "thickness_coupling_kt2_percent": {"r²SCAN+rVV10": 6.3, "r²SCAN": 5.9, "PBEsol": 7.0, "LDA": 7.4, "HSE06": 6.5}, "C33_GPa": {"r²SCAN+rVV10": 355, "r²SCAN": 354, "PBEsol": 328, "LDA": 344, "HSE06": 353}, "C11_GPa": {"r²SCAN+rVV10": 358, "r²SCAN": 357, "PBEsol": 333, "LDA": 348, "HSE06": 358}, "C12_GPa": {"r²SCAN+rVV10": 137, "r²SCAN": 134, "PBEsol": 133, "LDA": 140, "HSE06": 137}, "C13_GPa": {"r²SCAN+rVV10": 109, "r²SCAN": 106, "PBEsol": 108, "LDA": 114, "HSE06": 110}, "C44_GPa": {"r²SCAN+rVV10": 104, "r²SCAN": 104, "PBEsol": 94, "LDA": 98, "HSE06": 105}, "sound_speed_along_c_km_per_s": {"r²SCAN+rVV10": 10.06, "r²SCAN": 10.04, "PBEsol": 9.73, "LDA": 9.87, "HSE06": 10.03}, "gap_eV": {"r²SCAN+rVV10": 3.53, "r²SCAN": 3.54, "PBEsol": 2.9, "LDA": 3.08, "HSE06": 4.38}, "lattice_constants_A": {"r²SCAN+rVV10": [3.158, 5.059], "r²SCAN": [3.163, 5.066], "PBEsol": [3.166, 5.065], "LDA": [3.141, 5.026], "HSE06": [3.16, 5.053]}, "what_explains_them_in_r²SCAN+rVV10": {"c_over_a": 1.602, "mean_u": 0.3819, "least_and_most_buckling_of_a_column_A": [0.36, 0.67], "volume_per_cation_site_A3": 21.85, "density_g_per_cm3": 3.748, "by_element": {"Al": {"coordination": 4.0, "bond_A": 1.899, "bader_charge_e": 2.5, "born_charge_11_33_e": [2.56, 2.71], "shift_against_N_pm_per_MV_per_cm": 0.23, "shift_against_N_pm_per_percent_of_strain": 0.87}, "In": {"coordination": 4.0, "bond_A": 2.115, "bader_charge_e": 1.53, "born_charge_11_33_e": [2.66, 2.71], "shift_against_N_pm_per_MV_per_cm": 0.27, "shift_against_N_pm_per_percent_of_strain": 1.77}, "La": {"coordination": 4.1, "bond_A": 2.299, "bader_charge_e": 1.81, "born_charge_11_33_e": [3.77, 3.87], "shift_against_N_pm_per_MV_per_cm": 0.32, "shift_against_N_pm_per_percent_of_strain": 2.06}, "N": {"coordination": 3.8, "bond_A": 1.906, "bader_charge_e": -2.43, "born_charge_11_33_e": [-2.62, -2.76]}}, "largest_shear_stress_that_the_held_shape_leaves_GPa": 0.4, "effective_polar_frequency_11_33_per_cm": [622, 568], "ions'_part_of_the_permittivity_33": {"linear": 5.58, "between fields of ±1 MV/cm": 5.58}, "with_the_ions_clamped": {"e33_C_per_m2": -0.51, "C33_GPa": 446}, "ions'_part_of_e33_C_per_m2": {"linear": 1.98, "between strains of ±0.5%": 1.98}}}}, "changes": {"from": "AlN, stress-free", "the wurtzite phase's static permittivity along c": {"r²SCAN+rVV10": 1.12, "r²SCAN": 1.13, "PBEsol": 1.2, "LDA": 1.18, "HSE06": 1.03, "methods_agree_on_the_sign": "yes"}, "the wurtzite phase's e33, in C/m²": {"r²SCAN+rVV10": -0.04, "r²SCAN": -0.04, "PBEsol": -0.04, "LDA": -0.02, "HSE06": -0.05, "methods_agree_on_the_sign": "yes"}, "the wurtzite phase's d33 with its plane clamped, in pm/V": {"r²SCAN+rVV10": 0.23, "r²SCAN": 0.21, "PBEsol": 0.26, "LDA": 0.27, "HSE06": 0.19, "methods_agree_on_the_sign": "yes"}, "the wurtzite phase's thickness coupling kt², in %": {"r²SCAN+rVV10": -0.5, "r²SCAN": -0.5, "PBEsol": -0.6, "LDA": -0.5, "HSE06": -0.6, "methods_agree_on_the_sign": "yes"}, "the wurtzite phase's C33, in GPa": {"r²SCAN+rVV10": -29, "r²SCAN": -30, "PBEsol": -26, "LDA": -27, "HSE06": -28, "methods_agree_on_the_sign": "yes"}}, "r²SCAN+rVV10_structure_of_the_wurtzite_phase": {"cell_A": [[9.475, 0.0, 0.0], [0.0, 10.941, 0.0], [0.0, 0.0, 10.117]], "fractional_positions": {"Al": "0.9992 0.0022 0.9994; 0.1650 0.2491 0.9997; 0.0025 0.1663 0.2500; 0.1575 0.4146 0.2430; 0.9938 0.9991 0.5000; 0.1575 0.2486 0.4984; 0.0000 0.1665 0.7487; 0.1595 0.4165 0.7608; 0.9970 0.5011 0.0005; 0.1632 0.7513 0.0017; 0.0042 0.6690 0.2485; 0.1618 0.9179 0.2451; 0.9927 0.4975 0.4989; 0.1615 0.7570 0.4982; 0.0027 0.6653 0.7501; 0.1628 0.9166 0.7543; 0.3318 0.0012 0.0003; 0.5003 0.2449 0.0044; 0.3295 0.1704 0.2467; 0.5089 0.4035 0.2418; 0.5102 0.2434 0.4929; 0.3309 0.1644 0.7523; 0.3301 0.5023 0.0063; 0.4952 0.7554 0.9927; 0.3272 0.6804 0.2443; 0.4971 0.9237 0.2441; 0.5017 0.7586 0.5124; 0.3268 0.6731 0.7607; 0.5009 0.9197 0.7552; 0.6687 0.0009 0.9990; 0.8347 0.2488 0.9995; 0.6708 0.1624 0.2487; 0.8372 0.4078 0.2497; 0.6746 0.9970 0.4988; 0.8339 0.2481 0.4981; 0.6693 0.1616 0.7484; 0.8392 0.4134 0.7512; 0.6706 0.4941 0.9974; 0.8398 0.7538 0.9929; 0.8409 0.9214 0.2471; 0.6778 0.4945 0.5093; 0.8368 0.7502 0.5122; 0.6694 0.6686 0.7478; 0.8355 0.9185 0.7513", "In": "0.3327 0.0012 0.4965; 0.4988 0.4105 0.7576", "La": "0.3337 0.4998 0.4909; 0.6643 0.6678 0.2524", "N": "0.0019 0.0057 0.1870; 0.1648 0.2502 0.1862; 0.9969 0.1618 0.4403; 0.1333 0.4025 0.4257; 0.0002 0.0010 0.6898; 0.1667 0.2518 0.6907; 0.0002 0.1668 0.9374; 0.1631 0.4160 0.9496; 0.9949 0.5031 0.1881; 0.1623 0.7525 0.1878; 0.9985 0.6645 0.4412; 0.1462 0.9147 0.4319; 0.0003 0.4992 0.6895; 0.1646 0.7531 0.6892; 0.0023 0.6650 0.9371; 0.1645 0.9170 0.9432; 0.3283 0.0050 0.1925; 0.5009 0.2388 0.1902; 0.3316 0.1875 0.4334; 0.5366 0.4016 0.4287; 0.3304 0.9980 0.7075; 0.5001 0.2299 0.6813; 0.3324 0.1681 0.9412; 0.4967 0.4138 0.9652; 0.3346 0.5024 0.2033; 0.4733 0.7693 0.1730; 0.3355 0.7031 0.4300; 0.5203 0.9126 0.4321; 0.3148 0.5095 0.7189; 0.4955 0.7526 0.7015; 0.3291 0.6691 0.9465; 0.5011 0.9224 0.9408; 0.6700 0.9982 0.1875; 0.8375 0.2442 0.1895; 0.6737 0.1593 0.4377; 0.8341 0.4141 0.4396; 0.6687 0.9964 0.6891; 0.8334 0.2482 0.6885; 0.6674 0.1672 0.9386; 0.8368 0.4134 0.9377; 0.6738 0.4710 0.1780; 0.8614 0.7655 0.1767; 0.6660 0.6651 0.4838; 0.8345 0.9112 0.4391; 0.6823 0.5023 0.6954; 0.8390 0.7529 0.6992; 0.6669 0.6665 0.9457; 0.8341 0.9204 0.9377"}}, "run_times": ["one phase's search with PET-MAD, and its r²SCAN+rVV10 relaxations in our DFT code, 2 runs (96 atoms): 126 to 215 s each on 8 vCPUs (Intel Xeon).", "r²SCAN+rVV10 relaxations and responses to fields and strains, for 1 phase, in our DFT code (96 atoms): 2,441 s on 16 vCPUs (Intel Xeon).", "the phases relaxed again in r²SCAN, in our DFT code, with steps from PET-MAD (96 atoms): 48 s on 8 vCPUs (Intel Xeon).", "r²SCAN relaxations and responses to fields and strains, for 1 phase, in our DFT code (96 atoms): 292 s on 16 vCPUs (AMD EPYC).", "the phases relaxed again in PBEsol, in our DFT code, with steps from PET-MAD (96 atoms): 96 s on 8 vCPUs (Intel Xeon).", "PBEsol relaxations and responses to fields and strains, for 1 phase, in our DFT code (96 atoms): 385 s on 16 vCPUs (AMD EPYC).", "the phases relaxed again in LDA, in our DFT code, with steps from PET-MAD (96 atoms): 38 s on 8 vCPUs (Intel Xeon).", "LDA relaxations and responses to fields and strains, for 1 phase, in our DFT code (96 atoms): 315 s on 16 vCPUs (AMD EPYC).", "HSE06 relaxations and responses to fields and strains, for 1 phase, in our DFT code (96 atoms): 4,114 s on 16 vCPUs (AMD EPYC)."]}